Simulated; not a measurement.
{"film": "amorphous In–Ga–Zn oxide (In:Ga:Zn = 10:1:1)", "defect": "an oxygen vacancy", "method": "Plane-wave PAW DFT in VASP 6.6.1, with the potentials In_d, Ga_d_GW, Zn, O and H, at 450 eV, in a periodic amorphous cell of about 72 metal atoms, made self-consistent at the one k-point (¼, ¼, ¼). Each run begins with a rough one in PBEsol, which in a charged cell gives a BRMIX warning, as it starts from neutral atoms. Every run is a single point at a structure that r²SCAN relaxed in our DFT code, in a cell that a learned potential had quenched. A defect's structure is a minimum from a search about one site. It needn't be the lowest there, nor its charge the stable one. The cell has one defect for about 100 O, and a uniform background cancels any charge. Its O are matched to the perfect film's by the least movement, which also names any vacant site, and a distance from the defect is from the nearest of that site and its H. r²SCAN and LAK are meta-GGAs, and HSE06 is a screened hybrid. A shift is a core electron's binding energy, as XPS sees it, less its element's mean in the perfect cell. An initial-state shift has no hole, and is that of the depth of r²SCAN's 1s level, for the metals too. A shift with the hole comes from the cost in total energy of taking an electron from one atom's O 1s, In 3d, Ga 2p or Zn 2p shell and out of the cell, while the valence electrons relax, without spin, and the atoms and the other core electrons are held. That cost less the 1s level's depth is set against its mean over eight O, or two atoms of that metal, drawn at random from the perfect cell, and the difference is added to the initial-state shift. A defect's cell is aligned with the perfect one on the levels of the half of the atoms that lie furthest from the defect. The atoms described are any hydroxyl's O, the nearest metal to any H on metal and, where electrons are trapped, the nearby metal or pair of metals whose spheres gain most s electrons in r²SCAN. Beside an H, those must also match the metals that hold the electrons in our DFT code. If that leaves no O or no metal, the most changed one is added, which is that within 4 Å whose 1s level the defect moves most, up or down. In, Ga and Zn count as bonded to O within 2.65, 2.35 and 2.5 Å, and to H within 2.45, 2.2 and 2.25, and H to O within 1.3.", "film's_making": "The film is modelled by 7 cubic, periodic and stoichiometric cells of 177 atoms, with no surface and no hydrogen of their own. A learned potential cooled each from a melt, at 30 K/ps from 1,900 to 700 K, at no pressure. Most compositions were cooled more slowly, but those like this one then tend to crystallise. 1 more of this film's cells was dropped for beginning to crystallise. r²SCAN relaxed the cells to zero pressure, though a cube keeps a shear stress of about 1 GPa, and aged them: it put a vacancy (neutral, and +2) or a proton at each O, or a hydride beside each metal atom, relaxed, undid that and relaxed again, and kept any form that was over 0.04 eV lower with no O–O or metal–metal bond. A wider search can still find lower ones. A sputtered or ALD film isn't made so, and its structure may differ.", "known_errors": "An initial-state shift can have the wrong sign beside a defect: in our first 450 or so defects, r²SCAN's hole added 0.4 to 1.0 eV at a hydroxyl, and took 0.3 to 1.0 eV from a metal with trapped electrons, 0.2 ± 0.1 from a hydride's metal and 0.1 ± 0.2 from an O beside a vacancy. Beside a charged defect that was alone, with no free carriers, the shifts would be roughly 0.2 eV higher for each positive charge and lower for each negative one, which can be 100% of them, and that isn't added. The few drawn atoms leave the zero of the shifts with a hole unsure by about 0.04 eV, or 8% of a shift of 0.5 eV. In five defects' cells, a cutoff of 600 eV or four k-points moved r²SCAN's shifts by at most 0.01 eV, or 2% of their mean size. Between gases, such shifts were within about 5% of those of PySCF with all electrons, though each metal had only two or three gases. No larger cell was tried, and no second code has repeated a film.", "lab_check": "Against hydroxyls' measured O 1s shifts in eight crystalline hydroxides and oxyhydroxides, r²SCAN's were 14% (0.16 eV) off on average, mostly too small, which passes our bar of 25%. LAK's and HSE06's were 12% off. In amorphous InGaZnO₄, ZnGa₂O₄ and ZnAl₂O₄, seven separations of O 1s from a metal's line, less the same in that metal's own oxide, were 92% (0.23 eV) off in r²SCAN, which misses that bar, though the sources themselves scatter by 0.1 to 0.3 eV. The shifts of metal–metal bonds in GaSe and InSe had the right sign and were 33% too small, but are too few for a test. No shift at a vacancy or a hydride was checked.", "series": "XPS shifts: oxygen vacancies in amorphous In–Ga–Zn oxide (In:Ga:Zn = 10:1:1)", "cell": {"name": "cell 5, site 176", "atoms_with_no_defect": "In60 Ga6 Zn6 O105", "side_Å": 13.35, "film's_density_g/cm³": 6.57}, "charge": "+2", "metals_about_the_vacant_site_in_the_perfect_film": "In4", "atoms_within_4_Å_of_the_defect_or_described_below,_by_their_numbers_in_this_cell,_xyz_in_Å": "the vacant site: 0.00 0.00 0.00; O 117: 1.78 -0.24 -1.23; In 47: 0.46 -1.88 -1.14; O 89: -1.56 1.66 0.03; In 20: -0.80 1.11 1.93; In 9: 2.20 1.53 -0.20; O 76: 0.94 2.21 1.34; In 42: -0.85 1.10 -2.38; O 88: 0.63 2.35 -1.62; O 113: -0.41 -0.95 -2.78; O 147: -1.81 -0.72 2.26; O 142: 1.28 -1.96 2.11; O 91: -0.32 -3.15 0.23; O 123: 3.30 0.26 1.11; In 22: -0.32 3.48 0.03; O 156: 0.40 0.20 3.54; In 1: 2.41 -0.33 2.89; O 169: 2.32 -2.91 -1.06; In 33: -0.33 -1.82 3.42; Ga 63: -3.30 -1.49 1.47; O 90: -3.91 -0.46 0.01", "atoms": [{"line": "O 1s of atom 117", "is": "the most changed O within 4 Å", "neighbours_(and_how_many_O_each_metal_has)": "In at 2.05 Å (5 O), In at 2.09 Å (6 O), In at 2.10 Å (4 O)", "from_the_defect_Å": 2.18, "in_the_perfect_film": "In at 1.97 Å (5 O), In at 2.10 Å (6 O), In at 2.20 Å (5 O)", "moved_from_there_Å": 0.57, "initial-state_shift_in_r²SCAN_eV": 0.13, "of_which_the_change_from_the_perfect_film_eV": 0.59, "shift_with_the_hole_eV": {"r²SCAN": 0.14, "LAK": 0.15, "HSE06": 0.18}}, {"line": "In 3d of atom 47", "is": "the most changed metal within 4 Å", "neighbours": "O at 2.03, 2.08, 2.10 and 2.12 Å; nearest metal In at 3.22 Å", "from_the_defect_Å": 2.25, "in_the_perfect_film": "O at 2.08, 2.09, 2.16, 2.19 and 2.20 Å; nearest metal In at 3.17 Å", "moved_from_there_Å": 0.24, "initial-state_shift_in_r²SCAN_eV": 0.76, "of_which_the_change_from_the_perfect_film_eV": 0.78, "shift_with_the_hole_eV": {"r²SCAN": 0.69, "LAK": 0.67, "HSE06": 0.76}}], "other_atoms_within_4_Å": {"columns": "the atom (and its neighbours), its distance from the defect in Å, its initial-state shift in r²SCAN, and the change in that from the perfect film, in eV", "rows": ["O 89 (In4) 2.28 -0.03 0.52", "In 20 (5 O, was 6 O) 2.37 0.05 0.47", "In 9 (6 O) 2.69 -0.11 0.33", "O 76 (In4) 2.75 0.61 0.37", "In 42 (5 O) 2.76 0.65 0.42", "O 88 (In4) 2.92 0.39 0.38", "O 113 (In4) 2.97 0.69 0.39", "O 147 (In3Ga) 2.98 0.40 0.12", "O 142 (In3) 3.15 -0.31 0.27", "O 91 (In3) 3.18 0.20 0.49", "O 123 (In3) 3.49 -0.04 -0.10", "In 22 (6 O) 3.50 0.08 0.28", "O 156 (In4) 3.57 0.40 0.13", "In 1 (5 O) 3.78 -0.04 -0.01", "O 169 (In2Ga) 3.87 0.23 0.21", "In 33 (5 O) 3.89 0.00 0.07", "Ga 63 (4 O) 3.91 0.08 0.04", "O 90 (In2Ga) 3.94 0.03 -0.02"]}, "initial-state_shifts_in_r²SCAN_of_the_cell's_104_O": {"mean_change_from_the_perfect_film_of_the_12_within_4_Å_eV": 0.28, "greatest_eV": {"here": 0.76, "at_the_same_sites_in_the_perfect_film": 0.67}, "number_over_+0.8_eV": {"here": 0, "at_the_same_sites_in_the_perfect_film": 0}}, "rough_addition_to_the_shifts_beside_the_defect_if_it_were_alone,_with_no_background_or_free_carriers,_as_a_point_charge_in_the_film's_calculated_static_permittivity_eV": 0.34, "mean_seconds_for_one_hole_on_16_vCPUs,_with_the_last_two_starting_from_r²SCAN's_orbitals": {"the start in PBEsol": 236, "r²SCAN": 399, "LAK": 454, "HSE06": 2474}, "run_times": ["r²SCAN ground state, with core levels and field gradients, in VASP, 2 runs (176 to 177 atoms): 717 to 831 s each on 16 vCPUs (AMD EPYC).", "single points with a core hole in r²SCAN, then LAK, then HSE06, in VASP, 2 runs (176 atoms): 2,467 to 4,660 s each on 16 vCPUs (Intel Xeon).", "LAK ground state, with core levels and field gradients, in VASP (176 atoms): 873 s on 16 vCPUs (Intel Xeon).", "HSE06 ground state, with core levels and field gradients, in VASP (176 atoms): 4,205 s on 16 vCPUs (Intel Xeon)."]}